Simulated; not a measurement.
{"fragment": "CH2C(C)CH2", "formula": "C4H4", "face": "Ru(10-15)", "about": "Part of a network of reactions for the thermal atomic layer deposition of Ru on itself. The slab was cut from the crystal at rev-vdW-DF2's lattice (a = 2.711, c = 4.276 Å), and is 7.2 Å thick, with its lowest 50% of atoms held. It has narrow (0001) terraces, between steps of both close-packed sorts. In rev-vdW-DF2's tests of this slab with Cl, CO and an adatom, a finer k-mesh than the energies' moved an energy of adsorption by up to 0.01 eV (0.6%), a wider cell (where the site was the same) by 0.01 eV (0.6%), and more held layers by 0.13 eV (7.0%), where the percentages are of those energies' mean size.", "method": "Plane-wave PAW DFT. rev-vdW-DF2 made the structures and vibrations, from starts that learned potentials proposed, and r²SCAN+rVV10, optB88-vdW and RPBE are single points on those structures. optB88-vdW is close kin to rev-vdW-DF2, so their agreement shows little, and RPBE has no dispersion, so it binds large fragments too weakly. A star marks what is adsorbed. Each fragment is alone in its cell on a clean face, where a film that grows is crowded and rough. Energies are electronic, with no zero-point energy unless they say so. The slab is Ru80, with its lowest 40 atoms held, in a cell of 1.35 nm² by 22.5 Å, with a dipole correction. Its k-mesh is 2×2 shifted for structures and 3×3 for energies, which are extrapolated from a Gaussian smearing of 0.2 eV. Each energy had a search for lower electronic states. rev-vdW-DF2's also tested for a magnet, and the other methods have spin only where it found one. Free molecules and solids were relaxed in rev-vdW-DF2 too, in cells and meshes of their own, and each method has one cutoff for them and the slab. Atoms count as bonded within 1.22 times the sum of their covalent radii plus 0.1 Å, and hollows of different stacking aren't told apart. Wavenumbers are with the slab held still, so by the reduced mass the stretch of a bond to one of its atoms is too low, by up to about half where that atom is much the lighter.", "search": "The learned potential PET-MAD relaxed 112 starts, which were made by docking it at random sites. It then tried 64 changes to the lowest. Another learned potential relaxed 144 more starts. DFT relaxed 2 of the proposed structures.", "known_errors": ["Against 9 binding energies of H, O and small molecules on Ru, Rh and Ir, derived from measurements, the mean absolute error was 0.33 eV (29% of the mean size) in rev-vdW-DF2, 0.49 (43%) in r²SCAN+rVV10, 0.33 (29%) in optB88-vdW and 0.29 (25%) in RPBE. In rev-vdW-DF2, all of them were too strong. RPBE's error is mostly that of NH₃ and two alkanes, which it binds too weakly or not at all. In rev-vdW-DF2, 7 differences between them of over 0.2 eV (0.61 on average) were 25% off, and 100% had the right sign. So rev-vdW-DF2 missed our pass mark (0.2 eV and 25%, with differences under 50% off and 85% right in sign). Trends between faces are barely tested. No measured case had a halogen, a precursor or a large ligand, or was on Mo or a compound.", "A random 75 early fragments were searched again, about three times as hard and from another seed. In rev-vdW-DF2 that found a state over 0.1 eV lower (3% of a mean formation energy) in 6 of them, by at most 0.8 eV. The larger ones among them had had about 50 to 65 starts on PET-MAD, where later ones have 112."], "first_starts_that_became_something_else_on_PET-MAD": {"cyclo[C(CH2)CCH2]*": 2, "CH2CCH2C*": 1}, "formation_energy_eV": {"reaction": "4 CH4(g) → CH2C(C)CH2* + 6 H2(g)", "rev-vdW-DF2": 2.1, "r²SCAN+rVV10": 2.38, "optB88-vdW": 2.21, "RPBE": 3.67, "range": "1.57 eV, 61% of their mean size (0.28 eV without RPBE)", "signs": "agree"}, "in_rev-vdW-DF2": {"bonded": "C to 3 Ru; C to 2 Ru; C to 1 Ru (×2)", "bonds_to_the_slab_Å": {"C1–Ru(s)": [2.03, 2.05, 2.05], "C2–Ru(s)": [2.5, 2.5], "C3–Ru(s)": [2.13], "C6–Ru(s)": [2.13]}, "own_bonds_Å": {"C1–C2": 1.47, "C2–C3": 1.46, "C3–H4": 1.1, "C3–H5": 1.1, "C2–C6": 1.46, "C6–H7": 1.1, "C6–H8": 1.1}, "bader_charge_e": -0.76, "bader_charges_e": {"C1": -0.51, "C2": -0.06, "C3": -0.17, "H4": 0.05, "H5": 0.03, "C6": -0.17, "H7": 0.03, "H8": 0.05}, "work_function_eV": {"clean": 4.87, "with_it": 4.66}, "d_band_centre_of_the_bonded_atoms_when_clean_eV": -1.45, "largest_move_of_a_slab_atom_Å": 0.13, "wavenumbers_cm-1": "136 222 260 355 403 406 482 544 579 640 679 855 873 911 969 1001 1242 1244 1386 1395 2977 2979 3057 3060", "poses_and_their_eV_above_it_on_the_structures_mesh": [["C to 3 Ru; C to 2 Ru; C to 1 Ru (×2)", 0.0], ["C to 3 Ru; C to 1 Ru; C to 2 Ru (×2)", 0.77]], "structure_Å": "C1 0.00 0.00 -0.05; C2 0.91 0.10 1.10; C3 1.51 -1.12 1.63; H4 0.87 -2.01 1.60; H5 2.10 -1.01 2.55; C6 1.24 1.41 1.63; H7 1.84 1.42 2.55; H8 0.43 2.15 1.61; Ru(s) 0.18 1.43 -1.50; Ru(s) 0.48 -1.36 -1.50; Ru(s) -1.93 -0.21 -0.63; Ru(s) 2.46 1.66 -0.09; Ru(s) 2.76 -1.09 -0.09"}, "run_times": ["a search for a fragment's poses with the learned potential PET-MAD (88 atoms): 485 s on 16 vCPUs (Intel Xeon).", "relaxations with a learned potential, and not DFT (88 atoms): 22 s on one shared H100.", "rev-vdW-DF2 relaxation of a slab, 3 runs (80 to 88 atoms): 45 to 117 s each on 16 vCPUs (AMD EPYC).", "rev-vdW-DF2 single point on a slab, with a search for lower electronic states, 3 runs (80 to 88 atoms): 29 to 1,526 s each on 16 vCPUs (AMD EPYC, Intel Xeon).", "r²SCAN+rVV10 single point on a slab, with a search for lower electronic states, 2 runs (80 to 88 atoms): 156 to 257 s each on 16 vCPUs (AMD EPYC).", "optB88-vdW single point on a slab, with a search for lower electronic states, 2 runs (80 to 88 atoms): 54 to 192 s each on 16 vCPUs (AMD EPYC, Intel Xeon).", "RPBE single point on a slab, with a search for lower electronic states, 2 runs (80 to 88 atoms): 37 to 59 s each on 16 vCPUs (AMD EPYC).", "rev-vdW-DF2 force constants of an adsorbate by finite differences in the DFT code, 2 runs (88 atoms): 527 to 913 s each on 16 vCPUs (AMD EPYC, Intel Xeon)."]}